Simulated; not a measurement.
{"formula": "RhPS", "space_group": "P2_13", "property": "Pockels effect", "method": {"name": "r²SCAN perturbation theory for χ⁽²⁾, the Raman tensors, the Born charges and the vibrations at Γ, in a clamped cell at 0 K and at low optical frequency", "program": "The DFT code, with our own scripts for combining those by Veithen, Gonze and Ghosez's formula", "known_error": "In our tests on ten bulk crystals with gaps over 1.5 eV in r²SCAN, a main entry was typically 16% from the measured one and 0.6 to 1.3 times it, but three or four times off against films of AlN and GaN, and other entries were rougher."}, "notes": ["r is in Voigt's notation, with x, y and z along a, b and c. Symmetry gives the entries that aren't listed, and all change sign in the inverted crystal.", "Each largest value is over all polarisations of the light and directions of the field. The field's sense, which isn't given, is the one that makes r positive, and its parts' signs follow that.", "A field E changes the refractive index n by −n³rE/2.", "A direction in square brackets is a lattice vector's.", "The remaining notes are on the crystal's structure and ground state.", "The gap in r²SCAN is typically 20 to 30% too narrow, by our tests."], "structure": {"cell": {"a": 5.664}, "sites": [["Rh", "4a", 0.0065, 0.0065, 0.0065], ["P", "4a", 0.6097, 0.6097, 0.6097], ["S", "4a", 0.39, 0.39, 0.39]], "relaxed_in": "r²SCAN", "starting_structure": "a calculated one from the Materials Project"}, "values": {"largest_r_pm_per_V": 0.1, "largest_n3r_pm_per_V": 6.06, "largest_n3r_over_the_permittivity_along_the_field_pm_per_V": 0.33, "of_the_largest_r": {"light_polarised": "along [111]", "field": "along [111]", "electrons_part_pm_per_V": -0.09, "ions_part_pm_per_V": 0.19, "clamped_permittivity_along_the_field": 18.3, "vibrations_that_give_most": [{"frequency_cm-1": 315, "part_pm_per_V": 0.08, "kinetic_energy": "45% on S, 35% on P and 20% on Rh"}, {"frequency_cm-1": 415, "part_pm_per_V": 0.05, "kinetic_energy": "80% on P and 16% on S"}, {"frequency_cm-1": 337, "part_pm_per_V": 0.03, "kinetic_energy": "92% on S"}]}, "r_pm_per_V": {"r41": -0.08}, "electrons_parts_pm_per_V": {"r41": 0.08}, "ions_parts_pm_per_V": {"r41": -0.16}, "refractive_index": 3.955}, "ground_state": {"method": "r²SCAN", "program": "dft", "energy_above_hull_meV_per_atom": 17, "magnetic_order": "none"}, "notes_on_the_results": {"notes": ["The electrons' response keeps r²SCAN's own gap, which is about 1.9 eV on its k-mesh, though a mesh can miss the band edges. The cell is clamped, as above its acoustic resonances, so the part that a piezoelectric strain adds is left out.", "The product n³r is largest for about the same light and field as r.", "The ratio of n³r to the clamped permittivity along the field is largest for about the same light and field as r.", "The remaining notes are on the crystal's structure and ground state.", "The crystal lies 17 meV per atom above another structure of this formula, one from Alexandria in space group Pca2_1."]}, "run_times": {"this_property": ["r²SCAN DFPT Raman tensors and χ⁽²⁾ with their ground state (12 atoms, 4×4×4 k-mesh, further k-points of its own for the field's response): 88 s on 16 vCPUs (AMD EPYC).", "r²SCAN DFPT Γ-point phonons, permittivity and Born charges with their ground state (12 atoms, 5×5×5 k-mesh, further k-points of its own for the field's response): 28 s on 16 vCPUs (AMD EPYC).", "Together these used 31 vCPU-minutes."]}}